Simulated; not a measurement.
{"formula": "BaAl2As2O7", "space_group": "R32", "property": "band gap under pressure", "method": {"name": "r²SCAN, from cells of slightly less and more volume with the shape and atoms relaxed, at 0 K", "program": "dft", "known_error": "In our tests of r²SCAN on nine mostly stiff crystals without moments, the gap's dE/d ln V was on average 1.0 eV from the measured one and its dE/dP 7 meV per GPa, though a soft crystal's error per GPa can be many times that."}, "notes": ["The remaining notes are on the crystal's structure and ground state.", "The gap in r²SCAN is typically 20 to 30% too narrow, by our tests."], "caution": "Some of these results are doubtful; see the notes after them.", "values": {"gap_slope_with_pressure_meV_per_GPa": null, "gap_slope_with_log_volume_eV": null, "least_direct_gap_slope_with_log_volume_eV": 0.04, "hydrostatic_bulk_modulus_GPa": 66.6}, "structure": {"cell": {"a": 5.304, "c": 24.217}, "sites": [["Ba", "3a", 0, 0, 0], ["Al", "6c", 0, 0, 0.4301], ["As", "6c", 0, 0, 0.2277], ["O", "3b", 0, 0, 0.5], ["O", "18f", 0.0112, 0.579, 0.9319]], "relaxed_in": "r²SCAN", "starting_structure": "a calculated one, made by putting other elements into a structure from the Materials Project or the Crystallography Open Database and relaxing it with the learned potential PET-OMat"}, "ground_state": {"method": "r²SCAN", "program": "dft", "energy_above_hull_meV_per_atom": 0, "band_gap_eV": 4.82, "magnetic_order": "none"}, "notes_on_the_results": {"notes": ["With 2% less and more volume (steps of 0.02 in ln V), and the shape and atoms relaxed, the pressure changes by +1.39 and −1.27 GPa, which is a bulk modulus of 66.6 GPa. Each 1% of volume changes a by 0.22% and c by 0.55%.", "The r²SCAN gap changes by −28 meV when squeezed and by +9 meV when stretched. Those make no single slope, as the top of the valence bands moves to another k-point when stretched. The squeezed side alone gives a dE/d ln V of 1.40 eV and the stretched side 0.46, and neither counts as a result.", "The least direct gap changes by −2 meV when squeezed and by 0 meV when stretched, so its dE/d ln V is 0.04 eV and its dE/dP is −0.7 meV per GPa. The two sides differ, so that slope is rough.", "A slope of under 1 eV in the volume is within the method's error, so even its sign is unsure."]}, "run_times": {"this_property": ["r²SCAN relaxation in a fixed cell, 5 runs (12 atoms, 196 k-points): from 6 s (1 step) to 18 s (5 steps) on 16 vCPUs (AMD EPYC), summing to 62 s.", "r²SCAN single point with band energies, 3 runs (12 atoms, 49 k-points): from 8 s (bands at 28 k-points) to 9 s (bands at 29 k-points) on 4 vCPUs (AMD EPYC), summing to 26 s.", "Together these used 18 vCPU-minutes."]}}